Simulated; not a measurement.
{"formula": "Mg4Pd15Sn", "space_group": "P4/mmm", "property": "electric field gradients and quadrupole couplings", "method": {"name": "r²SCAN", "program": "our DFT code", "known_error": "In our tests on 74 crystals, 83 quadrupole couplings of various elements lay typically 10% from the measured ones, and within 25% four times in five, though small ones can be far off."}, "notes": ["The gradients are for atoms at rest. Vzz is the tensor's principal value of largest size. A coupling is the size of eQVzz/h, for the isotope's tabulated quadrupole moment Q (Stone, IAEA, INDC(NDS)-0833, 2021). A site's number counts its element's sites in the structure's order.", "Spin–orbit coupling is left out, which can move the gradients at and beside Sn. In our tests it moved some heavy elements' by next to nothing, and Bi's in Bi₂Se₃ by over half."], "caution": "Some of these results are doubtful; see the notes after them.", "structure": {"cell": {"a": 3.954, "c": 19.66}, "sites": [["Mg", "2g", 0, 0, 0.2021], ["Mg", "2g", 0, 0, 0.4004], ["Pd", "1c", 0.5, 0.5, 0], ["Pd", "2e", 0, 0.5, 0.5], ["Pd", "2h", 0.5, 0.5, 0.2028], ["Pd", "2h", 0.5, 0.5, 0.4012], ["Pd", "4i", 0, 0.5, 0.1022], ["Pd", "4i", 0, 0.5, 0.3018], ["Sn", "1a", 0, 0, 0]], "relaxed_in": "r²SCAN", "starting_structure": "a calculated one from the Alexandria database"}, "values": {"sites": {"Mg1": {"Vzz_1e21_V_per_m2": 0.1, "asymmetry": 0.0, "Vzz_axis": "along c", "isotope": "25Mg", "quadrupole_coupling_size_MHz": 0.458, "highest_NQR_line_MHz": 0.137}, "Mg2": {"Vzz_1e21_V_per_m2": -0.02}, "Pd1": {"Vzz_1e21_V_per_m2": -5.77, "asymmetry": 0.0, "isotope": "105Pd", "quadrupole_coupling_size_MHz": 92.1, "highest_NQR_line_MHz": 27.6}, "Pd2": {"Vzz_1e21_V_per_m2": -4.46, "asymmetry": 0.3, "isotope": "105Pd", "quadrupole_coupling_size_MHz": 71.1, "highest_NQR_line_MHz": 21.0}, "Pd3": {"Vzz_1e21_V_per_m2": -3.59, "asymmetry": 0.0, "isotope": "105Pd", "quadrupole_coupling_size_MHz": 57.3, "highest_NQR_line_MHz": 17.2}, "Pd4": {"Vzz_1e21_V_per_m2": -3.7, "asymmetry": 0.0, "isotope": "105Pd", "quadrupole_coupling_size_MHz": 59.1, "highest_NQR_line_MHz": 17.7}, "Pd5": {"Vzz_1e21_V_per_m2": -4.91, "asymmetry": 0.09, "isotope": "105Pd", "quadrupole_coupling_size_MHz": 78.3, "highest_NQR_line_MHz": 23.5}, "Pd6": {"Vzz_1e21_V_per_m2": -4.17, "asymmetry": 0.02, "isotope": "105Pd", "quadrupole_coupling_size_MHz": 66.5, "highest_NQR_line_MHz": 19.9}, "Sn": {"Vzz_1e21_V_per_m2": -0.73, "asymmetry": 0.0}}}, "ground_state": {"method": "r²SCAN", "program": "our DFT code", "energy_above_hull_meV_per_atom": 12, "magnetic_order": "none"}, "notes_on_the_results": {"notes": ["The gradient at Pd1, Pd2, Pd3, Pd4, Pd5 and Pd6 is what is left of large parts that cancel. In our repeats of gradients over 0.3 × 10²¹ V/m² that passed our other checks, our DFT code's and VASP's sizes differed by over a quarter at 3 of 36 sites of Pd and 12 of 55 of Pt.", "At Pd1, Pd2, Pd3, Pd4, Pd5, Pd6 and Sn, a coarser mesh of k-points may change the gradient by up to a quarter, or by 0.04 × 10²¹ V/m² where it is small.", "At Mg2 the asymmetry comes out as 0.00, with Vzz along c, and 25Mg's coupling and highest NQR line as 0.094 and 0.028 MHz. Only Vzz is given as a value, and it shows only that the gradient is near zero, since in a metal so small a one may be mostly the k-mesh's noise."]}, "run_times": {"this_property": ["Our DFT code, r²SCAN single point with electric field gradients, 2 runs (20 atoms): 16 s (324 k-points) and 32 s (676 k-points) on 16 vCPUs (Intel Xeon)."]}}